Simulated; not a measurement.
{"formula": "CrCoZn2", "space_group": "P4mm", "property": "magnetocrystalline anisotropy and orbital moments", "method": {"name": "r²SCAN with spin–orbit coupling, in the projected form, by second variation, summed by tetrahedra", "program": "dft", "known_error": "On 20 ferromagnetic metals in our tests, given their measured structures and orders, it had the measured easy direction for 16 and the anisotropy constant within a factor of two for 10, but another order can reverse its sign. r²SCAN has no unique form for spins that can tilt. On 60 random magnets with small cells, in the DFT code but with smearing, older PAW data and coarser k-meshes, the spin–orbit part in its multicollinear form, which we trust less, differed from the projected form's by a median of 21%, and had the other sign for 6. In the projected form, second variation came within 10% of self-consistent runs for 56 of the 58 of those that had both."}, "notes": ["The anisotropy is for 0 K, and includes the dipolar energy. We haven't tested the orbital moments against measurements.", "The remaining notes are on the crystal's structure and ground state.", "r²SCAN puts the magnetic metals Cr, Fe and Co too low in energy beside many of their compounds, so one that has been made can seem unstable, most of all where that element is among its competing phases.", "r²SCAN can give a metal moments that are too large, or that the real one lacks, and can choose the wrong order."], "caution": "The crystal's structure or ground state is in some doubt; see the notes after the results.", "structure": {"cell": {"a": 2.756, "c": 6.754}, "sites": [["Cr", "1a", 0, 0, 0], ["Co", "1b", 0.5, 0.5, 0.23], ["Zn", "1a", 0, 0, 0.4592], ["Zn", "1b", 0.5, 0.5, 0.7283]], "relaxed_in": "r²SCAN", "starting_structure": "a calculated one from the Alexandria database"}, "values": {"anisotropy_constant_MJ_per_m3": 0.02, "anisotropy_energy_meV_per_magnetic_atom": 0.0031, "easy_axis": "c", "hard_axis": "[110]", "direction_is_clear_of_the_k_point_error": true, "orbital_moments_μB": {"spins along c": {"Cr": -0.008, "Co": 0.058}, "spins along [1 −1 0]": {"Cr": -0.01, "Co": 0.062}}}, "ground_state": {"method": "r²SCAN", "program": "dft", "energy_above_hull_meV_per_atom": 146, "magnetic_order": "antiferromagnetic"}, "notes_on_the_results": {"notes": ["In the calculated order, spins are opposed in half of the Co–Cr pairs at 2.49 Å and in all of the Co–Co pairs at 2.76 Å. The real crystal's pattern can be another.", "Spin–orbit coupling is added to the collinear state by second variation. In r²SCAN the spin moments within atomic spheres are Cr ±2.71, Co ±1.35 μB. The magnetic atoms are taken to be those of Cr and Co.", "The easiest direction is c. Spins along [1 −1 0] cost 0.0031 meV per magnetic atom more, and along [110], the hardest, 0.0524. The barrier between the first two is K = 0.0197 MJ/m³, to within about 0.0073 from the k-points and how they are summed. The order has less symmetry than the crystal, and these directions are for one of its domains.", "In meV per magnetic atom, the energy along [1 −1 0] less that along c is made of −0.042 from spin–orbit coupling in second variation with smearing, −0.002 from removing the smearing and +0.047 from the dipolar fields between the atoms (without a sample's shape). Half the change in each element's spin–orbit energy is Cr −0.016, Co −0.028, Zn +0.003. That splits what two elements cause together equally between them, and would add up to the first part if second order were exact.", "Orbital moments are means over a site's atoms, projected on orthogonalised (Löwdin) atomic orbitals, in second variation, and positive where parallel to the atom's spin.", "The dipolar part is summed over the spin density of the run without spin–orbit coupling. It leaves out each atom's field on itself, taking an atom to be all the points that lie nearest to it. With touching spheres as the atoms, it would be +0.048 meV per magnetic atom, in place of +0.047.", "In its projected form, r²SCAN sees the spin density only along the direction that is being tested, so a tilt of the spins away from that direction has no exchange field.", "The finest k-mesh has 4,096 points. The directions' energies are summed on it by tetrahedra, which have no smearing but converge more slowly with the k-mesh. The density, the spin and orbital moments and the elements' shares have a Gaussian smearing of 0.1 eV. The PAW data and the cutoff, of 561 eV, are the defaults of the DFT code.", "The remaining notes are on the crystal's structure and ground state.", "In its magnetic order, a distortion strains the crystal by up to 0.2%, which is averaged out in the structure that is given."]}, "run_times": {"this_property": ["r²SCAN single point (8 atoms, 512 k-points, spin-polarised): 34 s on 4 vCPUs (Intel Xeon).", "NumPy and SciPy, dipolar sum over the spin density: 3 s on 4 vCPUs (Intel Xeon).", "r²SCAN single point with force-theorem magnetic anisotropy, continued from the converged state, 2 runs (8 atoms, 512 k-points, spin-polarised): 1.8 min and 6.1 min (4,096-point k-mesh for the non-self-consistent bands) on 4 vCPUs (Intel Xeon).", "Together these used 34 vCPU-minutes."]}}